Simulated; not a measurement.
{"formula": "PdAu5Bi4", "space_group": "I4", "property": "orbital make-up of the electronic states", "method": {"name": "r²SCAN, with Löwdin's projections of the states", "program": "our DFT code", "known_error": "In our tests on 61 crystals, our DFT code and VASP agreed within 0.05 eV on a centre and 1 point on a share nine times in ten, but another choice of orbitals often changes a share by 10 to 60% of itself, and typically moves a centre by 0.1 eV, or by 0.3 for an early metal's d and 0.7 for a metal's p."}, "notes": ["Our DFT code projects the states on free atoms' orbitals, made orthogonal by Löwdin's method, and our own script averages over energy, so counts and shares are approximate.", "A shell's centre is the mean energy of the middle 80% of its filled states, over all its element's atoms, and its marks are the means around their 10% and 90% points. Its count includes its share of the bonds, so a formally empty shell has one too.", "Energies are from the Fermi level, and states are counted down to −12 eV, or −17 for Bi 6s and Bi 6p. A shell may have gaps between its marks, so its centre is a mean and needn't be a level. Weight in a distant band can pull a mark far out, and the centre too.", "Densities of states are of both spins, and are converged to about 5%, except beside narrow peaks and in dips. Those at the Fermi level are averaged over about 0.1 eV, so beside a steep edge they take in its tail.", "The rest of the states lies in shells that aren't named, such as most elements' outer s, or in no orbital, as between the atoms. Most metals' empty p shells aren't projected on, so their neighbours' counts and shares take in part of that weight.", "These states are calculated without spin–orbit coupling, which would split Au 5d and Bi 6p."], "structure": {"cell": {"a": 8.721, "c": 6.026}, "sites": [["Pd", "2a", 0, 0, 0], ["Au", "2a", 0, 0, 0.4736], ["Au", "8c", 0.0778, 0.7472, 0.7314], ["Bi", "8c", 0.0583, 0.7079, 0.2215]], "relaxed_in": "r²SCAN", "starting_structure": "a calculated one from the Alexandria database"}, "values": {"filled_shells": {"Pd 4d": {"electrons_per_atom": 9.4, "centre_eV": -2.88, "lower_mark_eV": -5.2, "upper_mark_eV": -1.6}, "Au 5d": {"electrons_per_atom": 9.7, "centre_eV": -4.57, "lower_mark_eV": -5.9, "upper_mark_eV": -3.0}, "Bi 6s": {"electrons_per_atom": 1.9, "centre_eV": -11.03, "lower_mark_eV": -12.4, "upper_mark_eV": -4.2}, "Bi 6p": {"electrons_per_atom": 3.2, "centre_eV": -3.4, "lower_mark_eV": -6.3, "upper_mark_eV": -0.5}}, "states_at_the_fermi_level_per_eV_per_atom": 0.43, "mean_states_per_eV_per_atom_in_ranges_from_the_fermi_level": {"−1.5 to 0 eV": 0.42, "−0.3 to 0 eV": 0.4, "0 to 0.3 eV": 0.45, "0 to 1.5 eV": 0.42}, "shares_at_the_fermi_level_percent": {"Bi 6p": 59, "Au 5d": 13, "Pd 4d": 7, "Bi 6s": 2, "the rest": 19}, "states_at_the_fermi_level_per_eV_per_atom_of_its_element": {"Pd 4d": 0.3, "Au 5d": 0.11, "Bi 6s": 0.021, "Bi 6p": 0.64}}, "ground_state": {"method": "r²SCAN", "program": "our DFT code", "energy_above_hull_meV_per_atom": 47, "magnetic_order": "none"}, "notes_on_the_results": {"notes": ["Within 1.5 eV of the Fermi level the density of states, per eV and atom and averaged over about 0.1 eV, is highest (0.49) at +0.35 eV. Within 1.5 eV of the Fermi level it is lowest (0.31) at the lower end of that range."]}, "run_times": {"this_property": ["Our DFT code, r²SCAN single point with density of states (10 atoms, 7×7×7 k-mesh, 13×13×13 k-mesh for the density of states): 78 s on 16 vCPUs (AMD EPYC)."]}}